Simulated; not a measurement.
{"formula": "Zr4Co3Ni", "space_group": "Pmm2", "property": "magnetic ordering temperature, exchange couplings and magnons", "method": {"name": "r²SCAN linear response, with a classical Monte Carlo", "program": "The DFT code and UppASD 6.0.2"}, "notes": ["The spins are turned slightly, with all the electrons free to relax, and the energy is mapped on E = −Σ J e·e over pairs of unit vectors, so a positive J favours parallel spins.", "The model leaves out anisotropy, which can hold a collinear order against a small gain.", "The Curie–Weiss temperature is much rougher than an ordering temperature, and can have the wrong sign where couplings compete.", "A coupling's neighbours are the number of such pairs that an atom of its first site has, on average.", "An element's sites are numbered as they come in the structure.", "The remaining notes are on the crystal's structure and ground state.", "r²SCAN puts the magnetic metals Cr, Fe and Co too low in energy beside many of their compounds, so one that has been made can seem unstable, most of all where that element is among its competing phases.", "r²SCAN can give a metal moments that are too large, or that the real one lacks, and can choose the wrong order."], "caution": "Some of these results are doubtful; see the notes after them.", "structure": {"cell": {"a": 3.234, "b": 4.196, "c": 9.657}, "sites": [["Zr", "1a", 0, 0, 0], ["Zr", "1b", 0, 0.5, 0.2822], ["Zr", "1c", 0.5, 0, 0.5008], ["Zr", "1d", 0.5, 0.5, 0.776], ["Co", "1a", 0, 0, 0.7284], ["Co", "1b", 0, 0.5, 0.5534], ["Co", "1c", 0.5, 0, 0.2222], ["Ni", "1d", 0.5, 0.5, 0.0578]], "relaxed_in": "r²SCAN", "starting_structure": "a calculated one from the Alexandria database"}, "values": {"curie_temperature_K": null, "mean_field_temperature_K": null, "curie_weiss_temperature_K": 93, "model_keeps_the_order": false, "magnon_bandwidth_meV": null, "mean_spins_by_hirshfeld_partitioning_μB": {"Co1": 0.76, "Co2": 0.78, "Co3": 0.88}, "chief_couplings": [{"pair": "Co1–Co2", "distance_Å": 2.69, "neighbours": 2, "spins": "parallel", "J_meV": 4.3}, {"pair": "Co1–Co2", "distance_Å": 4.21, "neighbours": 4, "spins": "parallel", "J_meV": -3.2}, {"pair": "Co1–Co1", "distance_Å": 3.23, "neighbours": 2, "spins": "parallel", "J_meV": 22.5}, {"pair": "Co1–Co1", "distance_Å": 4.2, "neighbours": 2, "spins": "parallel", "J_meV": 4.6}, {"pair": "Co2–Co2", "distance_Å": 3.23, "neighbours": 2, "spins": "parallel", "J_meV": 23.9}, {"pair": "Co3–Co3", "distance_Å": 3.23, "neighbours": 2, "spins": "parallel", "J_meV": 25.9}, {"pair": "Co3–Co3", "distance_Å": 6.47, "neighbours": 2, "spins": "parallel", "J_meV": 6.3}, {"pair": "Co2–Co3", "distance_Å": 4.15, "neighbours": 4, "spins": "opposed", "J_meV": -6.3}, {"pair": "Co1–Co3", "distance_Å": 5.03, "neighbours": 2, "spins": "opposed", "J_meV": -2.8}]}, "ground_state": {"method": "r²SCAN", "program": "dft", "energy_above_hull_meV_per_atom": 78, "magnetic_order": "ferrimagnetic", "kind_of_order_is_decided_in_this_method": false}, "notes_on_the_results": {"notes": ["In this calculation it is a metal. The moments on Zr2 (0.21 μB), Zr3 (0.25 μB) and Zr4 (0.34 μB) count as induced, and not as spins. Induced moments are by Hirshfeld's partitioning. The spins of Co1, Co2 and Co3 are given the atoms' own moments, by Hirshfeld's partitioning, since the DFT code's figure for the moment that turns with each is much smaller, or of the other sign. The magnons depend on that choice, and are rough.", "All of one atom's couplings add up to: Co1 +64.3, Co2 +79.6, Co3 +104 meV. In such a sum each counts as positive where it favours this order. The model fades them out between 12 and 24 Å, and each sum is of the faded ones, though the chief couplings are given whole. In the model, parallel spins lie 29 meV per spin above this order, with the structure held.", "Cooled in UppASD, the model ends in a spiral or canted state, 2.6 meV per spin below this order. That gain is 5.9% of the cooled state's energy. In that state the Co2–Co3 pairs at 4.15 Å that are opposed in this order have a mean cosine of −0.81, and the Co1–Co2 pairs at 7.28 Å that are parallel in this order have a mean cosine of −0.31.", "In a classical Monte Carlo (UppASD) the cooled state orders at 217 K, against 355 K in mean field. Since that state isn't the collinear order that was calculated, neither of its temperatures is given as a value. Couplings from small turns may not hold so far from the calculated order, so they suggest only that turning some spins would lower it. Moments this small change their size as they turn, which the model leaves out, so the temperatures may be wrong by a factor of two or more. In a ferrimagnet the Curie–Weiss temperature describes only the susceptibility far above the transition, and says little about the transition itself.", "The response is on a k-mesh of 648 points, with a smearing of 0.1 eV.", "A metal's distant couplings converge slowly. In our test on 142 metals of up to 16 atoms, by the force theorem, a k-mesh 1.5 times as fine, with the couplings faded out by 36 Å, changed the mean-field temperature by a median 1%. It changed those stiffnesses and magnon speeds that we would give as values by a median 3%, and one in ten by over 14%, and it reversed the order's stability against small turns in 9 of the metals.", "The remaining notes are on the crystal's structure and ground state.", "The magnetic order is undecided, since the lowest states are too close to rank with confidence."]}, "run_times": {"this_property": ["r²SCAN single point (8 atoms, 120 k-points, spin-polarised, light settings): 14 s on 4 vCPUs (AMD EPYC).", "r²SCAN single point with exchange couplings (8 atoms, 648 k-points, spin-polarised): 5.2 min on 16 vCPUs (Intel Xeon).", "UppASD, classical Heisenberg Monte Carlo temperature scan with the model's ground state (3 spins and 1,986 couplings per cell, supercells of some thousands of spins): 7.7 min on 4 vCPUs (AMD EPYC).", "Together these used 1.9 vCPU-hours."]}}